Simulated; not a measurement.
{"formula": "TaRu3Al2", "space_group": "P4/mmm", "property": "electric field gradients and quadrupole couplings", "method": {"name": "r²SCAN", "program": "dft", "known_error": "In our tests on 74 crystals, 83 quadrupole couplings of various elements lay typically 10% from the measured ones, and within 25% four times in five, though small ones can be far off."}, "notes": ["The gradients are for atoms at rest. Vzz is the tensor's principal value of largest size. A coupling is the size of eQVzz/h, for the isotope's tabulated quadrupole moment Q (Stone, IAEA, INDC(NDS)-0833, 2021). A site's number counts its element's sites in the structure's order.", "Spin–orbit coupling is left out, which can move the gradients at and beside Ta. In our tests it moved some heavy elements' by next to nothing, and Bi's in Bi₂Se₃ by over half."], "caution": "Some of these results are doubtful; see the notes after them.", "values": {"sites": {"Ta": {"Vzz_1e21_V_per_m2": 6.12, "asymmetry": 0.0, "isotope": "181Ta", "quadrupole_coupling_size_MHz": 469, "highest_NQR_line_MHz": 101}, "Ru1": {"Vzz_1e21_V_per_m2": -2.8, "asymmetry": 0.0, "isotope": "101Ru", "quadrupole_coupling_size_MHz": 31.1, "highest_NQR_line_MHz": 9.34}, "Ru2": {"Vzz_1e21_V_per_m2": -4.09, "asymmetry": 0.0, "isotope": "101Ru", "quadrupole_coupling_size_MHz": 45.5, "highest_NQR_line_MHz": 13.7}, "Al": {"Vzz_1e21_V_per_m2": -0.29, "asymmetry": 0.0, "Vzz_axis": "along c (towards a neighbouring Al)", "isotope": "27Al", "quadrupole_coupling_size_MHz": 1.05, "highest_NQR_line_MHz": 0.314}}}, "structure": {"cell": {"a": 3.072, "c": 9.01}, "sites": [["Ta", "1a", 0, 0, 0], ["Ru", "1d", 0.5, 0.5, 0.5], ["Ru", "2h", 0.5, 0.5, 0.1707], ["Al", "2g", 0, 0, 0.3439]], "relaxed_in": "r²SCAN", "starting_structure": "a calculated one from the Alexandria database"}, "ground_state": {"method": "r²SCAN", "program": "dft", "energy_above_hull_meV_per_atom": 52, "magnetic_order": "none"}, "notes_on_the_results": {"notes": ["By Löwdin's projections, Al's p orbital along the axis of Vzz holds 0.77 electrons, and the two across it 0.72 each on average. These counts move charge from anions to cations, so they compare only between sites with like neighbours, and to about 0.03 electron. In our tests an imbalance of under 0.2 electron followed the gradient poorly.", "At Ta, Ru1 and Ru2, a coarser mesh of k-points may change the gradient by up to a quarter, or by 0.04 × 10²¹ V/m² where it is small."]}, "run_times": {"this_property": ["r²SCAN single point with electric field gradients (6 atoms, 4,704 k-points): 10 s on 16 vCPUs (AMD EPYC).", "r²SCAN single point with electric field gradients (6 atoms, 2,250 k-points): 15 s on 4 vCPUs (AMD EPYC).", "r²SCAN single point (6 atoms, 1,014 k-points): 13 s on 4 vCPUs (AMD EPYC).", "Together these used 4.5 vCPU-minutes."]}}